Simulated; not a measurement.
{"formula": "MnPdAs", "space_group": "P-62m", "property": "relaxed structure and formation energy", "method": {"name": "r²SCAN", "program": "dft", "known_error": "On magnetic metals in our tests, it missed measured formation enthalpies by 0.08 eV per atom and volumes by 2% on average. Its competing phases and elements may have used any of our builds. Put on one zero, their energies agreed within 0.13 meV per atom in nine of ten, but about one magnetic run in fifty ended in another state."}, "notes": ["A learned potential took the relaxation's first steps, and DFT finished it. No distortion of lower symmetry was looked for, except any that an order of spins or orbitals brings, so the crystal may be unstable against one.", "The hull is built from a list of measured and predicted phases of these elements, in the same method. Most of those were relaxed by a learned potential and then loosely by DFT, which in a few left the potential's cell as it was.", "In our tests the cohesive energies of 22 transition metals missed by 0.4 eV per atom on average, and a compound carries its elements' errors in proportion.", "The states at the Fermi level are averaged over about 0.1 eV.", "A label such as As1 counts that element's sites, in the structure's order.", "A non-collinear magnetic order, of which none was calculated, may be lower.", "r²SCAN can give a metal moments that are too large, or that the real one lacks, and can choose the wrong order.", "r²SCAN's large moments on Mn made several metals' volumes over 5% too large in our tests."], "caution": "Some of these results are doubtful; see the notes after them.", "structure": {"cell": {"a": 6.66, "c": 3.781}, "sites": [["Mn", "3f", 0.4046, 0, 0], ["Pd", "3g", 0.7376, 0, 0.5], ["As", "1a", 0, 0, 0], ["As", "2d", "1/3", "2/3", 0.5]], "relaxed_in": "r²SCAN", "before_relaxation": {"source": "a calculated one from the Materials Project", "space_group": "P-62m", "cell": {"a": 6.674, "c": 3.752}, "sites": [["Mn", "3f", 0.4079, 0, 0], ["Pd", "3g", 0.7382, 0, 0.5], ["As", "1a", 0, 0, 0], ["As", "2d", "1/3", "2/3", 0.5]]}}, "values": {"formation_energy_eV_per_atom": -0.426, "energy_above_hull_meV_per_atom": 30, "cohesive_energy_eV_per_atom": 3.83, "band_gap_eV": 0.0, "states_at_fermi_level_per_eV_per_atom": 0.29, "unenhanced_sommerfeld_coefficient_mJ_per_K2_per_mol_of_atoms": 0.69, "density_g_per_cm3": 8.1, "volume_Å3_per_atom": 16.14, "magnetic_order": "ferromagnetic", "kind_of_order_is_decided_in_this_method": false, "net_moment_μB_per_formula_unit": 4.07, "dimensions_of_bonding": 3, "is_polar": false, "nearest_neighbours_Å": {"Pd–As": 2.49, "Mn–As": 2.69}, "neighbours": {"Mn": "5 As (1 at 2.69 and 4 at 2.77 Å) and 6 Pd (2 at 2.91 and 4 at 3.03 Å)", "Pd": "4 As (2 at 2.49 and 2 at 2.57 Å), 6 Mn (2 at 2.91 and 4 at 3.03 Å) and 2 Pd at 3.03 Å [PdAs₄ tetrahedron, angles 94 to 116°]", "As1": "6 Pd at 2.57 Å and 3 Mn at 2.69 Å [AsPd₆Mn₃ tricapped trigonal prism]", "As2": "3 Pd at 2.49 Å and 6 Mn at 2.77 Å"}, "shortest_distances_of_other_pairs_Å": {"Mn–Mn": 3.51}, "lowest_mixture_of_other_formulas": [{"formula": "MnPd", "space_group": "P4/mmm", "share_of_atoms": 0.444, "formation_energy_eV_per_atom": -0.544, "structure_is_from": "the Materials Project"}, {"formula": "PdAs2", "space_group": "Pa-3", "share_of_atoms": 0.333, "formation_energy_eV_per_atom": -0.345, "structure_is_from": "the Materials Project"}, {"formula": "MnAs", "space_group": "P6_3/mmc", "share_of_atoms": 0.222, "formation_energy_eV_per_atom": -0.446, "structure_is_from": "the Materials Project"}], "energy_above_that_mixture_meV_per_atom": 30}, "notes_on_the_results": {"notes": ["Through its 5 As, Mn shares edges with 6 Mn and 6 Pd, and corners with 10 Mn (Mn–As–Mn 120 to 137°) and 6 Pd. Through its 4 As, Pd shares edges with 6 Mn and 2 Pd, and corners with 6 Mn and 10 Pd (Pd–As–Pd 94 to 140°).", "The formation energy is relative to antiferromagnetic δ-Mn (lower in r²SCAN than its usual form), fcc Pd (ferromagnetic in r²SCAN, unlike the real metal; the moments lower that metal by about 10 meV per Pd atom) and black As (not its usual form).", "Another structure of this formula, one built by analogy with a form of MnNiAs, in space group Pnma, is level with the crystal, and has nearly the same volume.", "The relaxed crystal is itself among the listed phases, one from the Materials Project, and the Materials Project or the COD lists a sample in its space group.", "The magnetic order is undecided, since the lowest states are too close to rank with confidence.", "Its electrons could fill whole bands, but these overlap the next by at least 1.50 eV."]}, "run_times": {"relaxation_and_ground_state": ["r²SCAN single point, 12 runs (spin-polarised): from 9 s (9 atoms, 96 k-points) to 2.4 min (36 atoms, 108 k-points, light settings) on 4 vCPUs, summing to 13 min.", "r²SCAN single point, 4 runs (18 atoms, spin-polarised): from 25 s (198 k-points, light settings) to 85 s (300 k-points) on 16 vCPUs (AMD EPYC), summing to 3.3 min.", "r²SCAN relaxation, 3 runs (spin-polarised): from 31 s (9 atoms, 360 k-points, 6 steps) to 9.2 min (18 atoms, 144 k-points, 7 steps) on 4 vCPUs, summing to 12 min.", "r²SCAN single point with band energies (9 atoms, 1,024 k-points, bands at 144 k-points, spin-polarised): 24 s on 16 vCPUs (AMD EPYC).", "Together these used 2.7 vCPU-hours."]}}